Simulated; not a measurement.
{"formula": "Bi2O3", "space_group": "Pccn", "property": "point defect", "of": {"defect": "O vacancy", "site": ["O", "4c", 0.25, 0.25, 0.4902]}, "method": {"name": "HSE06 supercell at one k-point, with the atoms held where r²SCAN left them after a search in PBEsol, and corrected for its size", "program": "VASP 6.6.1, with our DFT code for the band gap and the permittivities, and pydefect 0.10.1 for the correction", "known_error": "Seven anion vacancies' levels were 0.5 eV from measured ones on average."}, "notes": ["Charges from +2 to −2 were calculated, in a supercell of 80 atoms whose images lie 11.2 Å apart. There, at one mean-value k-point, away from Γ, VASP relaxed twelve defect structures with PBEsol, and then, with r²SCAN, the best at each charge that the defect held. A relaxation stops, often at its first step in the second functional, once it is predicted to gain under 4 meV more in the first or 8 meV in the second, and that gain is counted. One that runs out of steps may have up to 50 meV left. The size correction (after Kumagai and Oba) uses a static permittivity of 15 to 63 by axis. Of two sites it is on the one that is lowest at a charge of +2, by 0.00 eV in PBEsol. Its other charges were started only there, and on another site its levels may differ.", "In such a compound of Bi, HSE06's gap may be too wide as well as too narrow, and the levels' depths err with it."], "caution": "Some of these results are doubtful; see the notes after them.", "values": {"host_band_gap_eV": 3.27, "stable_charges": [2, 0, -2], "transition_levels": [{"charges": "+2/0", "above_valence_band_eV": 2.55, "below_conduction_band_eV": 0.72}, {"charges": "0/-2", "above_valence_band_eV": 3.22, "below_conduction_band_eV": 0.05}]}, "structure": {"cell": {"a": 5.118, "b": 12.689, "c": 5.602}, "sites": [["Bi", "8e", 0.0418, 0.1261, 0.1823], ["O", "4c", 0.25, 0.25, 0.4902], ["O", "8e", 0.1256, 0.0575, 0.8343]], "relaxed_in": "r²SCAN", "starting_structure": "a measured one from the Crystallography Open Database"}, "ground_state": {"method": "r²SCAN", "program": "our DFT code", "energy_above_hull_meV_per_atom": 0, "magnetic_order": "none"}, "notes_on_the_results": {"notes": ["VASP then ran HSE06 on six of the defect's structures and on the perfect cell, with the atoms held. Those are the states that were stable in r²SCAN or might become so, and the hybrid hasn't tested any other charge. The valence-band top is the perfect cell's highest level, moved by r²SCAN's step from its k-point to the true top, and the gap of 3.3 eV is HSE06's by our DFT code. These values leave out spin–orbit coupling, which narrows the ground state's gap by 0.09 eV.", "As the Fermi level rises through the gap, the defect's charge goes from +2 to 0, then −2. (+2/0) lies 2.55 eV above the valence-band top and 0.72 eV below the conduction-band bottom. It takes more than one electron at once (negative U), and there the charge +1 lies 0.34 eV higher. (0/−2) lies 3.22 eV above the valence-band top and 0.05 eV below the conduction-band bottom. It takes more than one electron at once (negative U), and there the charge −1 lies 0.10 eV higher.", "Counting from the valence-band top, the study from r²SCAN's energies, in the same gap, has (+2/0) at 2.49 eV; (0/−2) at 3.15 eV.", "At a charge of +2, its 4 nearest Bi (at first 2.18 to 2.57 Å away) move by 0.1 to 0.4 Å outwards. At a charge of 0, its 4 nearest Bi (at first 2.18 to 2.57 Å away) move by up to 0.1 Å outwards and 0.3 Å inwards. At a charge of −2, its 4 nearest Bi (at first 2.18 to 2.57 Å away) move by up to 0.1 Å outwards and 0.5 Å inwards.", "That near the conduction-band bottom, and at so high a charge, (0/−2) may not lie in the gap at all, given the error of the correction for the cell's size.", "Another form of this crystal is 3 meV per atom lower, so this one may be unstable to a distortion that this supercell can't hold.", "The remaining notes are on the crystal's structure and ground state.", "Without spin–orbit coupling, a wide gap in r²SCAN of an oxide of Bi is typically within about 10% of the measured edge of absorption."]}, "run_times": {"this_property": ["Our DFT code, r²SCAN single point (20 atoms, 24 k-points): 14 s on 4 vCPUs (AMD EPYC).", "Our DFT code, HSE06 single point (20 atoms, 24 k-points): 51 s on 16 vCPUs (AMD EPYC).", "Our DFT code, r²SCAN single point with band energies (20 atoms, 64 k-points, bands at 4 k-points): 18 s on 4 vCPUs (AMD EPYC).", "Our DFT code, r²SCAN DFPT Γ-point phonons, permittivity and Born charges with their ground state (20 atoms, 48 k-points, further k-points of its own for the field's response): 1.7 min on 16 vCPUs (AMD EPYC).", "Our DFT code, r²SCAN DFPT Γ-point phonons with their ground state (20 atoms, 168 k-points): 2.4 min on 16 vCPUs (AMD EPYC).", "pydefect, finite-size charge corrections, 24 runs: 2 to 7 s each on 4 vCPUs, summing to 73 s.", "Its runs, timed or not, include those on the perfect crystal, and the semilocal search for the defect's structures."]}}